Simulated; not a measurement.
{"formula": "C16H14O2", "space_group": "P2_1", "property": "effective masses", "method": {"name": "r²SCAN+rVV10 without spin–orbit coupling or phonons, as the bare bands' conductivity masses, averaged over each edge's carriers at 300 K", "program": "The DFT code and BoltzTraP2 26.3.1"}, "notes": ["A carrier's mass is the harmonic mean over directions.", "The distance to the next band is the least at one k-point, among the states within 0.1 eV of the edge.", "A density-of-states mass gives the effective density of states at 300 K, and can lie under the conductivity mass where a band isn't parabolic.", "Values are capped at 50 mₑ. A heavier mass is only rough, and the interpolation's noise can make it far too light.", "Coordinates of k are in the reciprocal axes of the conventional cell.", "The remaining notes are on the crystal's structure and ground state.", "In a crystal of molecules, the gap in r²SCAN+rVV10 was typically 35 to 45% narrower than by G₀W₀ in our tests."], "values": {"electron_mass_mₑ": 8.2, "electron_masses_by_direction_mₑ": {"normal to the bc plane": 4.1, "along b": 13, "along c": 24}, "electron_density_of_states_mass_mₑ": 6.0, "effective_density_of_conduction_states_at_300_K_per_cm3": 3.6e+20, "conduction_bottom_at": "zone-boundary point k = (0.5, 0, −0.5)", "distance_to_the_next_conduction_band_eV": 0.0, "hole_mass_mₑ": 17, "hole_masses_by_direction_mₑ": {"along b": 10, "at 2° from a": 15, "at 2° from the normal to the ab plane": "over 50"}, "hole_density_of_states_mass_mₑ": 13, "effective_density_of_valence_states_at_300_K_per_cm3": 1.1e+21, "valence_top_at": "near k = (0.32, 0, 0.38)", "distance_to_the_next_valence_band_eV": 0.0}, "structure": {"cell": {"a": 5.868, "b": 7.526, "c": 13.321, "beta": 95.83}, "sites": [["C", "2a", 0.0054, 0, 0.0642], ["C", "2a", 0.0169, 0.6014, 0.7616], ["C", "2a", 0.0053, 0.3734, 0.4747], ["C", "2a", 0.0688, 0.7939, 0.6166], ["C", "2a", 0.082, 0.1933, 0.3318], ["C", "2a", 0.1067, 0.0961, 0.1474], ["C", "2a", 0.0995, 0.9986, 0.9738], ["C", "2a", 0.1846, 0.6681, 0.285], ["C", "2a", 0.2303, 0.3501, 0.5169], ["C", "2a", 0.3072, 0.1916, 0.1361], ["C", "2a", 0.3001, 0.0951, 0.9634], ["C", "2a", 0.309, 0.1727, 0.3732], ["C", "2a", 0.3812, 0.2495, 0.4661], ["C", "2a", 0.4052, 0.1907, 0.0454], ["C", "2a", 0.3934, 0.6773, 0.255], ["C", "2a", 0.438, 0.7043, 0.1482], ["H", "2a", 0.0202, 0.9259, 0.9093], ["H", "2a", 0.1118, 0.9535, 0.4865], ["H", "2a", 0.0317, 0.675, 0.2318], ["H", "2a", 0.152, 0.4289, 0.9278], ["H", "2a", 0.1581, 0.6543, 0.3639], ["H", "2a", 0.2441, 0.8096, 0.6497], ["H", "2a", 0.2851, 0.4101, 0.5894], ["H", "2a", 0.286, 0.6744, 0.0965], ["H", "2a", 0.3873, 0.2714, 0.1974], ["H", "2a", 0.4266, 0.0924, 0.3346], ["H", "2a", 0.4552, 0.1707, 0.6907], ["H", "2a", 0.4393, 0.7651, 0.9608], ["H", "2a", 0.4444, 0.7288, 0.5006], ["H", "2a", 0.492, 0.8415, 0.1361], ["O", "2a", 0.2089, 0.5349, 0.7623], ["O", "2a", 0.3761, 0.0879, 0.8715]], "relaxed_in": "r²SCAN+rVV10", "starting_structure": "a measured one from the Crystallography Open Database"}, "ground_state": {"method": "r²SCAN+rVV10", "program": "dft", "energy_above_hull_meV_per_atom": 210, "magnetic_order": "none"}, "notes_on_the_results": {"notes": ["The valence band comes within 0.02 eV of its top at the zone-boundary point k = (0.5, 0, −0.5) too.", "Holes, whose edge lies at a point near k = (0.32, 0, 0.38): 10.0 mₑ along b, 14.7 at 2° from a and 91 at 2° from the normal to the ab plane, with a harmonic mean of 16.8. Their band comes within 0.02 eV of that edge at the zone-boundary point k = (0.5, 0, −0.5), where the gap counts as direct. Their density-of-states mass, with all bands and valleys, is 12.7 mₑ. At the edge's own wavevector, the next band lies 0.17 eV lower. Among the states within 0.1 eV of the edge, that vertical distance falls to zero.", "The remaining notes are on the crystal's structure and ground state.", "Its volume ends 9% smaller than in the measured structure from which it began. The calculation leaves out thermal and zero-point expansion."], "on_the_method": {"known_error": "We have no test on crystals of molecules or on bands as narrow as its electrons' and holes', whose masses depend strongly on the functional, and whose real carriers often hop as small polarons."}}, "run_times": {"this_property": ["r²SCAN+rVV10 single point with band energies, 5 runs (64 atoms, 16 k-points): from 12 s (bands at 1 k-point) to 2.1 min (bands at 320 k-points) on 16 vCPUs (Intel Xeon), summing to 6.2 min.", "BoltzTraP2, band interpolation and Boltzmann transport (64 atoms, 6 bands, 207 irreducible k-points): 3 s on 4 vCPUs (AMD EPYC).", "Together these used 99 vCPU-minutes."]}}